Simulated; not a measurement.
{"material": "ZrO2 with Ge on 12.5% of the cation sites, with the dopants filling adjacent cation planes in turn, normal to the polar phase's c axis, stress-free", "series": ["ZrO2 with 4 Ge on cation sites, in a cell of 32 formula units, stress-free: the dopants' arrangement changes", "ZrO2 with 4 X on cation sites, in a cell of 32 formula units, with the dopants filling adjacent cation planes in turn, normal to the polar phase's c axis, stress-free: the element X changes", "ZrO2 with n Ge on cation sites, in a cell of 32 formula units, with the dopants filling adjacent cation planes in turn, normal to the polar phase's c axis, stress-free: the number n changes"], "method": "Plane-wave PAW DFT in our DFT code, with static nuclei, in a neutral periodic cell of 32 formula units, Zr28Ge4O64. Structures were searched with the learned potential PET-MAD, which also proposed the steps, and relaxed on r²SCAN+rVV10's forces at the k-point (¼, ¼, ¼). Values in r²SCAN, PBEsol and LDA are each relaxed again in that functional, on its own lattice, and HSE06's are single points on the r²SCAN+rVV10 structures. Energies, gaps and charges are taken on four k-points that include Γ, after a search for lower electronic states, which also tries spin in the main method, and in the others if the gap is narrow. A gap is between the last filled and the first empty level there, a defect's included. The smooth cutoff is centred at 570 eV, or 510 eV in HSE06. The cell's edges are free and its angles held, but for the monoclinic phase's own. The polar phase's long axis is a, its polar and spacer layers alternate along b, and its polar axis is c. Space groups are those of the pure oxides. Each phase was tested for a plateau by relaxing its atoms further, towards 0.001 eV/Å, and then its cell if they moved, and any fall of over 0.5 meV per formula unit was kept. Coordinations are Hoppe's effective ones, with their weighted bond lengths. The search for the tetragonal phase leans against forms in which Hf and Zr lose their eighth bond, and of two searches for a sevenfold phase, one that keeps it whole is preferred to one that half collapses. Two cells' levels are lined up by the mean electrostatic potential at their O atoms. There is no vibrational, surface or interface energy.", "known_errors": ["The checks against measurements give mean differences, for r²SCAN+rVV10 unless another method is named. Our marks were set beforehand. A value's is in brackets, and changes between compositions or stresses have to be within 50% of their size, with 80% going the right way.", "The polar phase's lattice constants, against measured ones of HfO2 with Ce, Y or Zr and of ZrO2: 0.6% off on 16 values (mark 1%). This met our marks.", "The HSE06 gap, against a film of Hf0.5Zr0.5O2: 6% too high on 1 value (mark 10%). This met our marks.", "The tetragonal phase's energy over the monoclinic's at 0 K, against the heats of that change in hot HfO2 and ZrO2: 28% too high on 2 values (mark 30%); the change is 98% off. This missed our marks.", "Whether the dopants with which one lab found a high remanent polarisation (Y, La, Sr, Ba, Nd, Sm and Er) favour polar over monoclinic HfO2, at 6.25%, more than those with a low one (Al, Ga, In, Mg, Co and Ni): 42 of 42 pairs go the right way. This met our marks. The order within either group wasn't tested.", "Which way HfO2's phases move with more Y, Sr, Ba, Mg or Ce, against experiment: 5 of 6 go the right way. This met our marks. The wrong one is Mg's.", "Other dopants weren't checked, nor the effects of vacancies or strain.", "VASP's r²SCAN+rVV10 differs by 6% on 23 energies (of 36 meV per formula unit on average).", "In undoped crystals, on 33 energies (of 47 meV per formula unit on average), the differences from the RPA are 6% for r²SCAN+rVV10, 33% for r²SCAN, 13% for PBEsol, 35% for LDA and 50% for HSE06.", "A doped cell's stress-free phases are searched twice, the second time harder. So a lower form may remain.", "Another quasi-random arrangement of the dopants changed 84 energies between phases by 24% on average, and 28 meV per formula unit at most."], "energy_over_the_antipolar_phase_meV_per_formula_unit": {"tetragonal (P4₂/nmc)": {"r²SCAN+rVV10": -121.1, "r²SCAN": -124.8, "PBEsol": -106.5, "LDA": -119.9, "HSE06": -130.0, "methods_agree_on_the_sign": "yes"}}, "lowest_of_these": {"r²SCAN+rVV10": "tetragonal", "r²SCAN": "tetragonal", "PBEsol": "tetragonal", "LDA": "tetragonal", "HSE06": "tetragonal"}, "phases": {"polar orthorhombic (Pca2₁)": {"search": "PET-MAD relaxed 27 starts, of which 0 kept this phase, and r²SCAN+rVV10 refined 2.", "not_found": "In r²SCAN+rVV10 it relaxed to a structure nearer to the tetragonal phase. It ended 0.20 Å rms from the pure tetragonal phase, with 0 atoms over 0.7 Å from its sites, and 7% of the way to the monoclinic phase. That end lies at -121.1 meV per formula unit from the antipolar phase."}, "monoclinic (P2₁/c)": {"search": "PET-MAD relaxed 51 starts, of which 51 kept this phase, and r²SCAN+rVV10 refined 2.", "not_found": "In r²SCAN+rVV10 it relaxed to a structure nearer to the tetragonal phase. It ended 0.20 Å rms from the pure tetragonal phase, with 0 atoms over 0.7 Å from its sites, and 7% of the way to the monoclinic phase. That end lies at -121.1 meV per formula unit from the antipolar phase."}, "antipolar orthorhombic (Pbca)": {"search": "PET-MAD relaxed 51 starts, of which 51 kept this phase, and r²SCAN+rVV10 refined 2.", "r²SCAN+rVV10": {"a_b_c_A": [5.238, 5.016, 5.021], "volume_per_cation_site_A3": 32.98, "by_element": {"Ge": {"coordination": 5.5, "bond_A": 1.917, "bader_charge_e": 2.51}, "Zr": {"coordination": 6.7, "bond_A": 2.143, "bader_charge_e": 2.69}, "O": {"coordination": 3.2, "bond_A": 2.103, "bader_charge_e": -1.33}}}, "r²SCAN": {"a_b_c_A": [5.252, 5.032, 5.035]}, "PBEsol": {"a_b_c_A": [5.228, 5.008, 5.015]}, "LDA": {"a_b_c_A": [5.188, 4.97, 4.975]}, "gap_eV": {"r²SCAN+rVV10": 3.84, "r²SCAN": 3.84, "PBEsol": 3.22, "LDA": 3.28, "HSE06": 4.99}}, "tetragonal (P4₂/nmc)": {"search": "PET-MAD relaxed 51 starts, of which 51 kept this phase, and r²SCAN+rVV10 refined 2.", "r²SCAN+rVV10": {"a_b_c_A": [5.207, 5.066, 5.03], "volume_per_cation_site_A3": 33.18, "by_element": {"Ge": {"coordination": 4.0, "bond_A": 1.786, "bader_charge_e": 2.5}, "Zr": {"coordination": 6.6, "bond_A": 2.148, "bader_charge_e": 2.7}, "O": {"coordination": 2.8, "bond_A": 2.066, "bader_charge_e": -1.34}}, "rms_shift_from_the_pure_phase_A": 0.2, "share_of_Hf_and_Zr_with_eight_bonds_of_those_that_vacancies_allow": 1}, "r²SCAN": {"a_b_c_A": [5.244, 5.07, 5.046]}, "PBEsol": {"a_b_c_A": [5.177, 5.061, 5.019]}, "LDA": {"a_b_c_A": [5.1, 5.037, 4.979]}, "gap_eV": {"r²SCAN+rVV10": 4.57, "r²SCAN": 4.62, "PBEsol": 3.99, "LDA": 3.98, "HSE06": 5.77}}, "non-polar orthorhombic (Pbcn)": {"search": "PET-MAD relaxed 27 starts, of which 0 kept this phase, and r²SCAN+rVV10 refined 2.", "not_found": "In r²SCAN+rVV10 it relaxed to a structure nearer to the tetragonal phase. It ended 0.20 Å rms from the pure tetragonal phase, with 0 atoms over 0.7 Å from its sites, and 7% of the way to the monoclinic phase. That end lies at -121.1 meV per formula unit from the antipolar phase."}}, "r²SCAN+rVV10_structure_of_the_polar_start's_end": {"cell_A": [[10.415, 0.0, 0.0], [0.0, 10.132, 0.0], [0.0, 0.0, 10.06]], "fractional_positions": {"Ge": "0.9994 0.9999 0.0200; 0.5003 0.4999 0.0198; 0.7497 0.2500 0.0155; 0.7499 0.7500 0.0243", "Zr": "0.9941 0.0001 0.5202; 0.0043 0.2397 0.2715; 0.0007 0.2480 0.7785; 0.9976 0.4999 0.0198; 0.9912 0.4999 0.5200; 0.0008 0.7518 0.2616; 0.0041 0.7601 0.7685; 0.2615 0.0013 0.2728; 0.2615 0.9984 0.7670; 0.2499 0.2498 0.0303; 0.2498 0.2497 0.5283; 0.2382 0.4984 0.2728; 0.2382 0.5012 0.7669; 0.2498 0.7499 0.0094; 0.2498 0.7497 0.5114; 0.5022 0.9998 0.0200; 0.5084 0.9999 0.5198; 0.4955 0.2601 0.2713; 0.4989 0.2517 0.7781; 0.5055 0.5001 0.5196; 0.4988 0.7480 0.2613; 0.4953 0.7397 0.7683; 0.7504 0.9962 0.2645; 0.7501 0.0038 0.7755; 0.7496 0.2500 0.5124; 0.7496 0.5038 0.2643; 0.7493 0.4962 0.7753; 0.7500 0.7500 0.5274", "O": "0.1610 0.1390 0.1715; 0.1042 0.1242 0.4128; 0.1507 0.1328 0.6673; 0.0908 0.1168 0.9246; 0.0935 0.3774 0.1460; 0.1447 0.3704 0.3982; 0.0956 0.3769 0.6461; 0.1516 0.3663 0.8951; 0.1517 0.6334 0.1447; 0.0959 0.6224 0.3936; 0.1446 0.6289 0.6415; 0.0934 0.6224 0.8938; 0.0909 0.8830 0.1151; 0.1514 0.8662 0.3720; 0.1039 0.8749 0.6266; 0.1608 0.8608 0.8681; 0.4062 0.1224 0.1460; 0.3551 0.1290 0.3982; 0.4036 0.1224 0.6461; 0.3480 0.1334 0.8950; 0.3389 0.3609 0.1715; 0.3956 0.3751 0.4130; 0.3483 0.3662 0.6676; 0.4088 0.3830 0.9245; 0.4089 0.6168 0.1151; 0.3488 0.6330 0.3723; 0.3954 0.6242 0.6270; 0.3387 0.6389 0.8683; 0.3481 0.8663 0.1447; 0.4040 0.8770 0.3937; 0.3549 0.8703 0.6416; 0.4061 0.8774 0.8938; 0.6605 0.1468 0.1243; 0.6033 0.1185 0.3782; 0.6534 0.1262 0.6339; 0.5915 0.0951 0.8711; 0.5836 0.4121 0.1481; 0.6453 0.3702 0.3897; 0.5997 0.3816 0.6538; 0.6609 0.3445 0.8986; 0.6610 0.6555 0.1411; 0.6002 0.6187 0.3859; 0.6452 0.6300 0.6499; 0.5835 0.5879 0.8915; 0.5916 0.9050 0.1692; 0.6541 0.8744 0.4065; 0.6031 0.8818 0.6620; 0.6604 0.8533 0.9159; 0.9162 0.0878 0.1483; 0.8544 0.1300 0.3899; 0.8993 0.1187 0.6539; 0.8386 0.1554 0.8988; 0.8392 0.3533 0.1240; 0.8965 0.3818 0.3778; 0.8456 0.3743 0.6334; 0.9081 0.4050 0.8707; 0.9082 0.5951 0.1687; 0.8461 0.6261 0.4060; 0.8963 0.6184 0.6617; 0.8392 0.6469 0.9155; 0.8387 0.8445 0.1412; 0.8999 0.8816 0.3860; 0.8543 0.8702 0.6502; 0.9161 0.9121 0.8916"}}, "run_times": ["one phase's search with PET-MAD, and its r²SCAN+rVV10 relaxations in our DFT code, 10 runs (96 atoms): 194 to 647 s each on 8 vCPUs (AMD EPYC).", "tighter r²SCAN+rVV10 relaxations of the phases in our DFT code, 2 runs (96 atoms): 65 to 82 s each on 8 vCPUs (AMD EPYC).", "r²SCAN+rVV10 single points in our DFT code, with a search for lower electronic states and Bader charges (96 atoms): 1,070 s on 8 vCPUs (Intel Xeon).", "the phases, bands and saddle relaxed again in r²SCAN, in our DFT code, with steps from PET-MAD (96 atoms): 347 s on 8 vCPUs (Intel Xeon).", "tighter r²SCAN relaxations of the phases in our DFT code (96 atoms): 195 s on 8 vCPUs (Intel Xeon).", "r²SCAN single points in our DFT code, with a search for lower electronic states (96 atoms): 209 s on 8 vCPUs (Intel Xeon).", "the phases, bands and saddle relaxed again in PBEsol, in our DFT code, with steps from PET-MAD (96 atoms): 87 s on 8 vCPUs (AMD EPYC).", "tighter PBEsol relaxations of the phases in our DFT code (96 atoms): 51 s on 8 vCPUs (AMD EPYC).", "PBEsol single points in our DFT code, with a search for lower electronic states (96 atoms): 32 s on 8 vCPUs (AMD EPYC).", "the phases, bands and saddle relaxed again in LDA, in our DFT code, with steps from PET-MAD (96 atoms): 79 s on 8 vCPUs (AMD EPYC).", "tighter LDA relaxations of the phases in our DFT code (96 atoms): 71 s on 8 vCPUs (AMD EPYC).", "LDA single points in our DFT code, with a search for lower electronic states (96 atoms): 163 s on 8 vCPUs (Intel Xeon).", "HSE06 single points in our DFT code, with a search for lower electronic states (96 atoms): 358 s on 16 vCPUs (AMD EPYC)."]}